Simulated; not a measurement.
{"formula": "CsBe2TiF8", "space_group": "P-1", "property": "effective masses", "method": {"name": "r²SCAN+U without spin–orbit coupling or phonons, as the bare bands' conductivity masses, averaged over each edge's carriers at 300 K", "program": "The DFT code and BoltzTraP2 26.3.1"}, "notes": ["A carrier's mass is the harmonic mean over directions.", "The distance to the next band is the least at one k-point, among the states within 0.1 eV of the edge.", "A density-of-states mass is that of one band with both spins which would hold as many carriers.", "The moments are held in their order, which a real crystal may have lost at 300 K. Another order, even of nearly the same energy, can halve or double a heavy mass.", "Values are capped at 50 mₑ. A heavier mass is only rough, and the interpolation's noise can make it far too light.", "These masses can depend strongly on the U, and with the same U two codes differed by a quarter in one of our tests. Real carriers in such a crystal may hop as small polarons, which are left out.", "Coordinates of k are in the reciprocal axes of the conventional cell.", "The remaining notes are on the crystal's structure and ground state.", "In our tests on five chlorides and bromides, the gap in r²SCAN with a U was up to 1.5 eV too narrow. We have tested no fluoride, whose gap may be several eV too narrow.", "r²SCAN+U can choose the wrong magnetic order, or give one to a crystal that really has none.", "A U can give moments to a compound with one d electron that really has none, as it does the metal SrVO₃, and VO₂, whose ions really pair.", "With a U, an order of the d orbitals can distort a crystal far more than it really does."], "caution": "Some of these results are doubtful; see the notes after them.", "values": {"electron_mass_mₑ": "over 50", "electron_masses_by_direction_mₑ": {"at 19° from the normal to the ac plane": "over 50", "at 7° from a": "over 50", "normal to the ab plane": "over 50"}, "electron_density_of_states_mass_mₑ": 23, "effective_density_of_conduction_states_at_300_K_per_cm3": 2.7e+21, "conduction_bottom_at": "zone-boundary point k = (0.5, 0.5, 0.5)", "distance_to_the_next_conduction_band_of_its_spin_eV": 0.02, "distance_to_the_conduction_bottom_of_the_other_spin_eV": 0.67, "hole_mass_mₑ": "over 50", "hole_masses_by_direction_mₑ": {"at 2° from [1−10]": "over 50", "at 19° from [110]": "over 50", "at 19° from the normal to the ab plane": "over 50"}, "hole_density_of_states_mass_mₑ": 26, "effective_density_of_valence_states_at_300_K_per_cm3": 3.3e+21, "valence_top_at": "zone-boundary point k = (0.5, 0.5, 0)", "distance_to_the_next_valence_band_of_its_spin_eV": "over 3", "distance_to_the_valence_top_of_the_other_spin_eV": "over 3"}, "structure": {"cell": {"a": 4.896, "b": 4.942, "c": 9.049, "alpha": 74.5, "beta": 89.98, "gamma": 60.84}, "sites": [["Cs", "1a", 0, 0, 0], ["Be", "2i", 0.2313, 0.5301, 0.7035], ["Ti", "1f", 0.5, 0, 0.5], ["F", "2i", 0.1079, 0.1589, 0.3595], ["F", "2i", 0.2492, 0.2627, 0.636], ["F", "2i", 0.2946, 0.4177, 0.8757], ["F", "2i", 0.4784, 0.6277, 0.6328]], "relaxed_in": "r²SCAN+U (U = 1.4 eV on Ti)", "starting_structure": "a calculated one from the Alexandria database"}, "ground_state": {"method": "r²SCAN+U", "program": "dft", "energy_above_hull_meV_per_atom": 11, "magnetic_order": "ferromagnetic", "kind_of_order_is_decided_in_this_method": false}, "notes_on_the_results": {"notes": ["The conduction band comes within 0.02 eV of its bottom at the zone-boundary point k = (0.5, 0.5, 0) too.", "Electrons, whose edge lies at the zone-boundary point k = (0.5, 0.5, 0.5): 91 mₑ at 19° from the normal to the ac plane, 250 at 7° from a and 8300 normal to the ab plane, with a harmonic mean of 200. Their band comes within 0.02 eV of that edge at the zone-boundary point k = (0.5, 0.5, 0), where the gap counts as direct. Their density-of-states mass, that of one band with both spins which would hold as many carriers as all their valleys do, is 22.6 mₑ. At the edge's own wavevector, the next band of its spin lies 0.05 eV higher. Among the states within 0.1 eV of the edge, that vertical distance falls to about 0.02 eV. The other spin's edge lies about 0.67 eV higher.", "Holes, whose edge lies at the zone-boundary point k = (0.5, 0.5, 0): 120 mₑ at 2° from [1−10], 1600 at 19° from [110] and 3300 at 19° from the normal to the ab plane, with a harmonic mean of 330. Their density-of-states mass, that of one band with both spins which would hold as many carriers as all their valleys do, is 25.8 mₑ. At the edge's own wavevector, the next band of its spin lies 3.46 eV lower. Among the states within 0.1 eV of the edge, that vertical distance falls to about 3.42 eV. The other spin's edge lies about 3.44 eV lower.", "HSE06 puts the valence top at zone-boundary point k = (0.5, 0.5, 0.5), so the holes' masses may differ from these.", "The remaining notes are on the crystal's structure and ground state.", "The crystal's relaxation began in space group R-3 with 12 atoms in the primitive cell, and didn't keep that symmetry.", "The magnetic order is undecided, since the lowest states are too close to rank with confidence."], "on_the_method": {"known_error": "We have no test on magnets or on bands as narrow as its electrons' and holes', whose masses depend strongly on the functional and the U, and whose real carriers often hop as small polarons."}}, "run_times": {"this_property": ["r²SCAN+U single point with band energies, 5 runs (12 atoms, 224 k-points, spin-polarised): from 13 s (bands at 36 k-points) to 36 s (bands at 1 k-point) on 16 vCPUs (Intel Xeon), summing to 2.2 min.", "BoltzTraP2, band interpolation and Boltzmann transport (12 atoms, 3 bands, 163 irreducible k-points): 3 s on 4 vCPUs (Intel Xeon).", "Together these used 36 vCPU-minutes."]}}